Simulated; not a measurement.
{"formula": "K2Ca4USi4O16", "space_group": "P-1", "property": "orbital make-up of the electronic states", "method": {"name": "r²SCAN, with Löwdin's projections of the states", "program": "our DFT code", "known_error": "In our tests on 61 crystals, our DFT code and VASP agreed within 0.05 eV on a centre and 1 point on a share nine times in ten, but another choice of orbitals often changes a share by 10 to 60% of itself, and typically moves a centre by 0.1 eV, or by 0.3 for an early metal's d and 0.7 for a metal's p."}, "notes": ["Our DFT code projects the states on free atoms' orbitals, made orthogonal by Löwdin's method, and our own script averages over energy, so counts and shares are approximate.", "A shell's centre is the mean energy of the middle 80% of its filled states, over all its element's atoms, and its marks are the means around their 10% and 90% points. Its count includes its share of the bonds, so a formally empty shell has one too.", "What a shell has below the lowest energy that is counted, as in the 2s bands of N, O and F, is left out, so its count can be short.", "Energies are from the valence-band top, and states are counted down to −12 eV, or −17 for K 3p. A shell may have gaps between its marks, so its centre is a mean and needn't be a level. Weight in a distant band can pull a mark far out, and the centre too.", "In reality the 5f states of U are much changed by spin–orbit coupling and by correlation, which are left out, so their figures are only a rough guide.", "The shares of the highest filled and the lowest empty state are means over any states that are degenerate with them. Those within 0.3 eV can differ, since a flatter band nearby can outweigh that state.", "The rest of the states lies in shells that aren't named, such as most elements' outer s, or in no orbital, as between the atoms. Most metals' empty p shells aren't projected on, so their neighbours' counts and shares take in part of that weight.", "The empty d shell of Ca is projected on for the shares, and not for the counts.", "The d shells of Ca and U are wide enough to take in part of the neighbours' states, so their weight in the filled states can be too high.", "The remaining notes are on the crystal's structure and ground state.", "Where empty 5f levels set the gap, that in r²SCAN can be far narrower than a hybrid functional's, and we haven't tested it against measurement.", "With spin–orbit coupling a gap in r²SCAN is usually too narrow, so it needn't be nearer the real one than the gap without."], "structure": {"cell": {"a": 6.644, "b": 6.693, "c": 9.689, "alpha": 98.32, "beta": 93.77, "gamma": 112.22}, "sites": [["K", "2i", 0.3287, 0.6811, 0.9578], ["Ca", "2i", 0.2257, 0.9676, 0.3878], ["Ca", "2i", 0.2592, 0.5148, 0.5725], ["U", "1a", 0, 0, 0], ["Si", "2i", 0.2445, 0.4787, 0.2648], ["Si", "2i", 0.3268, 0.0827, 0.7116], ["O", "2i", 0.0797, 0.5533, 0.3545], ["O", "2i", 0.1433, 0.3491, 0.1043], ["O", "2i", 0.1608, 0.9293, 0.1354], ["O", "2i", 0.1625, 0.155, 0.6202], ["O", "2i", 0.257, 0.0207, 0.8631], ["O", "2i", 0.3527, 0.3564, 0.3605], ["O", "2i", 0.3748, 0.8942, 0.6125], ["O", "2i", 0.439, 0.7046, 0.2384]], "relaxed_in": "r²SCAN", "starting_structure": "a measured one from the Crystallography Open Database"}, "values": {"filled_shells": {"K 3p": {"electrons_per_atom": 6.0, "centre_eV": -12.11, "lower_mark_eV": -12.2, "upper_mark_eV": -12.0}, "U 6d": {"electrons_per_atom": 1.7, "centre_eV": -3.45, "lower_mark_eV": -5.0, "upper_mark_eV": -2.1}, "U 5f": {"electrons_per_atom": 2.5, "centre_eV": -1.96, "lower_mark_eV": -3.6, "upper_mark_eV": -0.6}, "Si 3p": {"electrons_per_atom": 0.9, "centre_eV": -3.76, "lower_mark_eV": -5.9, "upper_mark_eV": -1.9}, "O 2p": {"electrons_per_atom": 5.1, "centre_eV": -2.24, "lower_mark_eV": -4.7, "upper_mark_eV": -0.6}}, "shares_within_0.3_eV_of_the_valence_band_top_percent": {"O 2p": 94, "Ca 3d": 2, "U 5f": 2, "the rest": 2}, "shares_within_0.3_eV_of_the_conduction_band_bottom_percent": {"U 5f": 99}, "shares_of_the_highest_filled_state_percent": {"O 2p": 95, "U 5f": 2, "Ca 3d": 1, "the rest": 2}, "shares_of_the_lowest_empty_state_percent": {"U 5f": 99}}, "ground_state": {"method": "r²SCAN", "program": "our DFT code", "energy_above_hull_meV_per_atom": 3, "magnetic_order": "none"}, "notes_on_the_results": {"notes": ["The highest energy at which K 3p holds most of the states is −12.02 eV, and the next band begins 4.35 eV above that."]}, "run_times": {"this_property": ["Our DFT code, r²SCAN single point with density of states, 2 runs (27 atoms, 48 k-points, 486-point k-mesh for the density of states): 60 to 76 s each on 16 vCPUs (AMD EPYC).", "Of these, the runs added for the analysis of the shells (methods run: r²SCAN) used 20 vCPU-minutes.", "Of these, the runs added for the analysis of the band edges (methods run: r²SCAN) used 16 vCPU-minutes.", "A calculation may also rest on runs that weren't added for it."]}}